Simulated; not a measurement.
{"formula": "CsTlIrF6", "space_group": "P312", "property": "orbital make-up of the electronic states", "method": {"name": "r²SCAN, with Löwdin's projections of the states", "program": "our DFT code", "known_error": "In our tests on 61 crystals, our DFT code and VASP agreed within 0.05 eV on a centre and 1 point on a share nine times in ten, but another choice of orbitals often changes a share by 10 to 60% of itself, and typically moves a centre by 0.1 eV, or by 0.3 for an early metal's d and 0.7 for a metal's p."}, "notes": ["Our DFT code projects the states on free atoms' orbitals, made orthogonal by Löwdin's method, and our own script averages over energy, so counts and shares are approximate.", "The values leave out spin–orbit coupling.", "The remaining notes are on the crystal's structure and ground state.", "The ground state's two gaps alone don't show whether spin–orbit coupling has inverted the bands.", "The magnetic orders were compared without spin–orbit coupling, which is strong on Ir, and can change which is lowest.", "r²SCAN can choose the wrong magnetic order, or give one to a crystal that really has none."], "caution": "The crystal's structure or ground state is in some doubt; see the notes after the results.", "structure": {"cell": {"a": 6.497, "c": 5.65}, "sites": [["Cs", "1a", 0, 0, 0], ["Tl", "1d", "1/3", "2/3", 0.5], ["Ir", "1f", "2/3", "1/3", 0.5], ["F", "6l", 0.4201, 0.0871, 0.697]], "relaxed_in": "r²SCAN", "starting_structure": "a calculated one from the Alexandria database"}, "values": {"filled_shells": null, "shares_of_the_band_edges_percent": null}, "ground_state": {"method": "r²SCAN", "program": "our DFT code", "energy_above_hull_meV_per_atom": 59, "magnetic_order": "antiferromagnetic", "kind_of_order_is_decided_in_this_method": false}, "notes_on_the_results": {"notes": ["A run for this analysis departs from the ground state's: the gap between the same k-points is 0.15 eV in place of 0.46. So one of the two isn't converged, or they are in different states. For that reason its figures, which follow, don't count as the crystal's values. Filled states per atom, of the shells that this analysis covers, with their centre, and in brackets their mean energies around the 10% and the 90% mark: Cs 5p, 6.0 electrons at −7.36 eV (−7.67 to −6.12); Tl 6s, 1.9 electrons at −3.58 eV (−6.51 to −2.25); Tl 6p, 0.3 electrons at −4.87 eV (−7.16 to −1.76); Ir 5d, 6.5 electrons at −3.15 eV (−7.00 to −0.02); F 2p, 5.6 electrons at −4.71 eV (−6.78 to −2.99). Energies are from the valence-band top, and states are counted down to −12 eV, or −17 for Cs 5p and Tl 6s. A shell may have gaps between its marks, and a little weight in a distant band can pull either one far out. The highest energy at which Cs 5p holds most of the states is −7.37 eV, and the next band begins 0.25 eV above that.", "A run for this analysis departs from the ground state's: the gap between the same k-points is 0.15 eV in place of 0.46. So one of the two isn't converged, or they are in different states. For that reason its figures, which follow, don't count as the crystal's values. States within 0.3 eV of the valence-band top: 70% Ir 5d, 28% F 2p and 1% Tl 6p. The highest filled state itself is 70% Ir 5d and 28% F 2p. States within 0.3 eV of the conduction-band bottom: 64% Ir 5d, 32% F 2p and 3% Tl 6s. The lowest empty state itself is 64% Ir 5d, 32% F 2p and 3% Tl 6s. The analysis covers only Tl 6s, Tl 6p, Ir 5d and F 2p, so any other shell, such as the s of Cs and Ir, counts among the other orbitals, however large its part.", "The remaining notes are on the crystal's structure and ground state.", "The magnetic order is undecided, since the lowest states are too close to rank with confidence.", "Without a U, the gap in r²SCAN of a compound with moments on an open d shell can be several times too narrow.", "Spin–orbit coupling takes the ground state's largest spin moment from 0.51 to 0.30 μB."]}, "run_times": {"this_property": ["Our DFT code, r²SCAN single point with density of states, 2 runs (18 atoms, 500-point k-mesh for the density of states, spin-polarised): 34 s (256 k-points) and 54 s (75 k-points) on 16 vCPUs."]}}